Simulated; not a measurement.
{"formula": "Rb2GaAlSe4", "space_group": "Fddd", "property": "effective masses", "method": {"name": "r²SCAN+rVV10 without spin–orbit coupling or phonons, as the bare bands' conductivity masses, averaged over each edge's carriers at 300 K", "program": "The DFT code and BoltzTraP2 26.3.1", "known_error": "In our tests against HSE06 with spin–orbit coupling, r²SCAN's mean masses were 8% off for the electrons of 12 semiconductors and 13% off for the holes of nine, which were mostly too light."}, "notes": ["A carrier's mass is the harmonic mean over directions.", "The distance to the next band is the least at one k-point, among the states within 0.1 eV of the edge.", "Coordinates of k are in the reciprocal axes of the conventional cell.", "The remaining notes are on the crystal's structure and ground state.", "The gap in r²SCAN+rVV10 is typically 20 to 30% too narrow, by our tests."], "values": {"electron_mass_mₑ": 0.66, "electron_masses_by_direction_mₑ": {"along a": 0.41, "along b": 0.77, "along c": 1.2}, "electron_density_of_states_mass_mₑ": 1.3, "effective_density_of_conduction_states_at_300_K_per_cm3": 3.8e+19, "conduction_bottom_at": "near k = (0.31, 1, 1)", "distance_to_the_next_conduction_band_eV": 0.1, "hole_mass_mₑ": 1.5, "hole_masses_by_direction_mₑ": {"along b": 1.0, "along a": 1.1, "along c": 7.9}, "hole_density_of_states_mass_mₑ": 1.7, "effective_density_of_valence_states_at_300_K_per_cm3": 5.7e+19, "valence_top_at": "Γ", "distance_to_the_next_valence_band_eV": 0.0}, "structure": {"origin_choice": 2, "cell": {"a": 6.016, "b": 13.684, "c": 24.084}, "sites": [["Rb", "16g", 0.125, 0.125, 0.4444], ["Ga", "8a", 0.125, 0.125, 0.125], ["Al", "8b", 0.125, 0.125, 0.625], ["Se", "32h", 0.1216, 0.278, 0.9298]], "relaxed_in": "r²SCAN+rVV10", "starting_structure": "a calculated one from the Alexandria database"}, "ground_state": {"method": "r²SCAN+rVV10", "program": "dft", "energy_above_hull_meV_per_atom": 40, "magnetic_order": "none"}, "notes_on_the_results": {"notes": ["The conduction band comes within 0.02 eV of its bottom at Γ too."]}, "run_times": {"this_property": ["r²SCAN+rVV10 single point with band energies, 5 runs (16 atoms, 20 k-points): from 15 s (bands at 37 k-points) to 68 s (bands at 320 k-points) on 16 vCPUs (Intel Xeon), summing to 3.8 min.", "r²SCAN+rVV10 single point with band energies (16 atoms, 20 k-points, bands at 1 k-point): 18 s on 4 vCPUs (Intel Xeon).", "BoltzTraP2, band interpolation and Boltzmann transport (16 atoms, 6 bands, 450 irreducible k-points): 5 s on 4 vCPUs (Intel Xeon).", "Together these used 62 vCPU-minutes."]}}